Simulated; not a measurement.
{"formula": "SrFe3(P2O7)2", "space_group": "P2_1/c", "property": "lattice thermal conductivity", "of": {"temperature_K": 300}, "method": {"name": "the phonons' Boltzmann equation with three-phonon, four-phonon and isotope scattering but none by spins, and wave-like tunnelling between branches, on forces from r²SCAN+U", "program": "The DFT code, phono3py 4.13 and FourPhonon 1.3, with our own scripts for the force constants", "known_error": "In our test of r²SCAN near 300 K on 44 crystals that are bonded in three dimensions, it lay typically 13% above single crystals' measured values and 50% above polycrystals', and one in ten was off by a factor of 2. None of those was a metal or a magnet, or held hydrogen."}, "notes": ["The crystal is taken as perfectly ordered, and any mixing of its elements on one kind of site, as in a solid solution, would usually lower the conductivity, and greatly if their masses differ widely.", "The conductivity is a mean over directions, for the perfect lattice as it is at 0 K, whether or not that survives to this temperature.", "The force constants were fitted to the forces in 70 randomly displaced supercells, with Born charges found by perturbation theory with PBEsol+U, on the crystal as relaxed in that, with a U of 3.5 eV on Fe.", "The forces are those of the antiferromagnetic state that was calculated, at 0 K. Heat that the spins carry is left out, and so is their scattering of phonons. That scattering would lower the lattice's part, above all where the spins are disordered. In our test at 300 K, MnF₂, MnO and MnTe, and NiO and Fe₂O₃ with a U, came out at 0.7 to 1.4 times their measured conductivities, but Cr₂O₃ at 3.4 times.", "The strongest bonds set the cubic forces' share, which says little of a loosely held atom.", "The carriers' medians are weighted by the heat that each mode carries, and that of the free path needn't be the product of the other two. These medians follow whichever modes still carry the heat, so more scattering can raise them.", "Branches are counted from the lowest at each wavevector.", "The phonons' mesh has 125 wavevectors, and a listed mode's share of the heat is that of all its equivalent wavevectors together. The modes nearest Γ also stand for the longer waves that the mesh misses, so their shares, and those of the lowest frequencies, depend on the mesh.", "Tunnelling between branches is in the conductivity, and is left out of the shares of the heat and of the medians.", "An element's sites are numbered in the order in which the structure lists them.", "The heat capacity and the diffusivity too are the vibrations' alone.", "Wavevectors q are in the reciprocal axes of the conventional cell.", "The remaining notes are on the crystal's structure and ground state.", "In our tests on oxides, the gap in r²SCAN with a U missed measured ones by 0.5 eV on average, and was about as often too wide as too narrow.", "r²SCAN+U can choose the wrong magnetic order, or give one to a crystal that really has none."], "structure": {"cell": {"a": 7.569, "b": 7.756, "c": 9.605, "beta": 112.14}, "sites": [["Sr", "2a", 0, 0, 0], ["Fe", "2b", 0.5, 0, 0], ["Fe", "4e", 0.3104, 0.1236, 0.4715], ["P", "4e", 0.1026, 0.0544, 0.7033], ["P", "4e", 0.3875, 0.7048, 0.1932], ["O", "4e", 0.0971, 0.5108, 0.8049], ["O", "4e", 0.1171, 0.1789, 0.5876], ["O", "4e", 0.184, 0.6302, 0.1794], ["O", "4e", 0.2245, 0.1116, 0.865], ["O", "4e", 0.3416, 0.6246, 0.6099], ["O", "4e", 0.4713, 0.578, 0.1141], ["O", "4e", 0.5002, 0.7163, 0.3618]], "relaxed_in": "r²SCAN+U (U = 2.5 eV on Fe)", "starting_structure": "a calculated one from the Materials Project"}, "values": {"conductivity_W_per_m_K": 3.0, "conductivity_by_axis_W_per_m_K": {"a": 3.1, "b": 2.6, "c": 3.1}, "isotopically_pure_conductivity_W_per_m_K": 3.0, "conductivity_in_100_nm_grains_W_per_m_K": 2.3, "conductivity_by_axis_within_one_100_nm_grain_W_per_m_K": {"a": 2.4, "b": 2.1, "c": 2.4}, "frequency_below_which_heat_is_carried_in_100_nm_grains_cm-1": {"50%": 70, "90%": 194}, "percent_of_heat_by_the_lowest_three_branches_in_100_nm_grains": 63, "lattice_thermal_diffusivity_mm2_per_s": 1.3, "isochoric_heat_capacity_MJ_per_m3_K": 2.32, "heat_carriers": {"median_free_path_nm": 26, "median_speed_km_per_s": 3.1, "median_lifetime_ps": 7.3, "percent_of_heat_capacity_that_carries_half_the_heat": 0.58}, "frequency_below_which_heat_is_carried_cm-1": {"50%": 60, "90%": 166}, "percent_of_heat_by_frequency_cm-1": {"0 to 50": 31, "50 to 75": 35, "75 to 100": 11, "100 to 125": 7, "125 to 150": 4, "150 to 175": 3, "175 to 200": 2, "200 to 225": 2, "225 to 250": 1, "over 250": 4}, "percent_of_heat_by_branch": {"1": 25, "2": 25, "3": 21, "4": 1, "5": 2, "6": 1, "7 to 132": 24}, "modes_that_carry_the_most_heat": [{"branch": 3, "at": "q = (0, 0, 1/5)", "equivalent_wavevectors": 2, "frequency_cm-1": 52, "speed_km_per_s": 6.8, "lifetime_ps": 14, "percent_of_heat": 4.8}, {"branch": 3, "at": "q = (1/5, 0, −1/5)", "equivalent_wavevectors": 2, "frequency_cm-1": 60, "speed_km_per_s": 5.8, "lifetime_ps": 9.6, "percent_of_heat": 3.2}, {"branch": 3, "at": "q = (1/5, 1/5, −1/5)", "equivalent_wavevectors": 4, "frequency_cm-1": 77, "speed_km_per_s": 5.0, "lifetime_ps": 7.3, "percent_of_heat": 2.9}, {"branch": 1, "at": "q = (0, 1/5, 1/5)", "equivalent_wavevectors": 4, "frequency_cm-1": 38, "speed_km_per_s": 3.2, "lifetime_ps": 18, "percent_of_heat": 2.9}, {"branch": 2, "at": "q = (1/5, 0, −1/5)", "equivalent_wavevectors": 2, "frequency_cm-1": 35, "speed_km_per_s": 3.5, "lifetime_ps": 24, "percent_of_heat": 2.9}, {"branch": 3, "at": "q = (1/5, 0, 0)", "equivalent_wavevectors": 2, "frequency_cm-1": 60, "speed_km_per_s": 5.8, "lifetime_ps": 8.6, "percent_of_heat": 2.7}, {"branch": 2, "at": "q = (1/5, 0, 0)", "equivalent_wavevectors": 2, "frequency_cm-1": 35, "speed_km_per_s": 3.6, "lifetime_ps": 19, "percent_of_heat": 2.3}, {"branch": 3, "at": "q = (0, 1/5, 0)", "equivalent_wavevectors": 2, "frequency_cm-1": 51, "speed_km_per_s": 5.5, "lifetime_ps": 7.8, "percent_of_heat": 2.3}], "heat_capacity_weighted_anharmonic_linewidth_percent_of_frequency": 1.9, "cubic_forces_at_classical_thermal_displacements_percent_of_harmonic": 13, "four_phonon_percent_of_heat_carrying_phonons_scattering": 6, "tunnelling_percent_of_conductivity": 15}, "ground_state": {"method": "r²SCAN+U", "program": "dft", "energy_above_hull_meV_per_atom": 0, "magnetic_order": "antiferromagnetic"}, "notes_on_the_results": {"notes": ["The conductivity would be 5% higher without four-phonon scattering, and unchanged in the relaxation-time approximation.", "Our own correction for the longest sound waves, which phono3py's mesh samples poorly, gives 16% of the conductivity.", "The grains' walls are taken to scatter every phonon. The conductivity in grains includes 0.46 W/(m K) of tunnelling, which was calculated again with the walls' scattering added to the modes' widths. The values by axis within one grain include tunnelling.", "Tunnelling isn't calculated again for the mean values without four-phonon scattering and with one isotope of each element, but is held at 0.46 W/(m K).", "By the fitted force constants, the lowest optical mode at Γ is 78 cm⁻¹, with 63% of its kinetic energy on Sr, 16% on O and 13% on Fe; and the lowest mode of the waves that double the cell, at q = (0, 0, 1/2), is 64 cm⁻¹, with 34% of its kinetic energy on O, 25% on Sr, 23% on Fe (14% on Fe2) and 17% on P. A mode can be low because its atoms are heavy, so these shares needn't show which atom is held most loosely.", "A separate calculation of its harmonic spectrum, by frozen waves, found no imaginary mode at its own wavevectors."]}, "run_times": {"this_property": ["Drawing of randomly displaced supercells: 7 s on 4 vCPUs (AMD EPYC).", "r²SCAN+U single point, 74 runs (spin-polarised): from 38 s (132 atoms, 2 k-points) to 15 min (220 atoms, 4 k-points) on 16 vCPUs (AMD EPYC), summing to 3.1 h.", "PBEsol+U single point, 3 runs (44 atoms, spin-polarised): from 27 s (3×3×3 k-mesh) to 58 s (80 k-points) on 16 vCPUs (AMD EPYC), summing to 2.0 min.", "PBEsol+U search for the lowest filling of the orbitals (44 atoms, 6 k-points, spin-polarised, light settings): 1.9 min on 4 vCPUs (AMD EPYC).", "PBEsol+U relaxation (44 atoms, 3×3×3 k-mesh, spin-polarised, 7 steps): 83 s on 16 vCPUs (AMD EPYC).", "PBEsol+U single point with band energies, 2 runs (44 atoms, 80 k-points, spin-polarised): 1.8 min (bands at 76 k-points) and 2.6 min (bands at 116 k-points) on 16 vCPUs (AMD EPYC).", "PBEsol+U DFPT permittivity and Born charges with their ground state (44 atoms, 3×3×3 k-mesh, 4×4×4 k-mesh for the field's response in a reduced basis, spin-polarised): 14 min on 16 vCPUs (AMD EPYC).", "phono3py and FourPhonon, phonon Boltzmann transport with three-phonon scattering and randomly sampled four-phonon processes, after a fit of force constants to given forces (44 atoms, 125 three-phonon q-points): 15 min on 16 vCPUs (AMD EPYC).", "Together these used 60 vCPU-hours."]}}